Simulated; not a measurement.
{"subject": "Segregation of Ti in place of Si to the (011) twin boundary of TiSi2 (C54)", "series": ["Guests in place of Si at the (011) twin boundary of TiSi2 (C54), in which the guest changes", "Ti in place of Si at the grain boundaries of TiSi2 (C54), in which the boundary changes"], "method": "Plane-wave PAW r²SCAN, at a cutoff of 360 eV, with no spin–orbit coupling, zero-point energy or entropy. The periodic cell has 192 sites and one guest for every 1.13 nm² of the boundary, 11.2 Å from its images. Its size is fixed, and its second boundary, whose atoms are held, is 12.0 Å away. The learned potential PET-MAD proposed forms at the boundary from 24 starts. r²SCAN relaxed 2 of those forms, mostly the likeliest to be lowest. The perfect crystal, in a cell of 96 sites, was searched likewise. A guest beside a vacancy wasn't tried, and a large one may lie lower there. Relaxations ran to 0.015 eV/Å, looser than the program's default, on 4 k-points with a Gaussian smearing of 0.25 eV. Each energy is a single point on 22 k-points, at a smearing of 0.15 eV, with a search for lower electronic states, extrapolated to no smearing. In those the program solves a few k-points and interpolates to the rest, which isn't its default, and the search's trials take a coarser mesh. The other cells' meshes are about as dense. The other methods are such single points on r²SCAN's lowest structures, scaled to their own volume of TiSi2: PBEsol (330 eV, lengths × 0.996) and RPBE (330 eV, lengths × 1.0114). Neighbours are an element's atoms up to 1.25 times as far as its nearest. A segregation energy is a form's energy less that of the guest's lowest form in the perfect crystal, so a negative one means that the boundary binds it. Whether the guest would dissolve or precipitate isn't tested.", "known_errors": "In our tests on 6 cases in conducting compounds, twice the area moved the lowest segregation energy by 0.03 eV on average (3% of the mean size, and at most 0.05 eV), and the change in the work of separation by 0.02 eV on average (2% of the mean size, and at most 0.03 eV). Harder searches on other potentials found a form over 0.05 eV lower, in the bulk or at the boundary, in 1 of 20 random cases, and on the faces in 1 of 20. The wider cells were of NiAl, RuAl and TiN, the searches were in those, ZrN and TaN, and neither had a silicide or an antisite.", "lab_check": "Too few measurements could be compared to pass or fail our segregation energies in conducting compounds. Against the only one, a loosely measured free energy in NiAl, r²SCAN bound the guest too strongly, by 438% of the measured size.", "clean_boundary": {"method": "r²SCAN", "crystal": "C54", "disorientation_deg": 88.03, "energy_J_m2": 0.273, "excess_volume_A": 0.12, "work_of_separation_J_m2": 3.71, "roomiest_hole_radius_A": 2.19, "roomiest_hole_radius_in_the_bulk_A": 1.74, "repeat_in_coincidence_cells": 1, "found_by": "A search of 1,394 trials on interatomic potentials, ranked by the learned PET-MAD, varied the grains' slide, the boundary's number of atoms and its repeat, at the crystal's composition. r²SCAN relaxed the lowest candidates, and this is the lowest of those that ended soundly, or the simplest that ties with it."}, "in_the_perfect_crystal": [{"form": "in place of Si", "r²SCAN": {"site_without_the_guest": {"neighbours": "5 Si at a mean 2.66 Å and 5 Ti at a mean 2.67 Å", "Voronoi_volume_A3": 13.9}, "guest_to_neighbours_A": {"Si": [2.6, 2.61, 2.71, 2.71, 2.74, 3.05, 3.05, 3.19, 3.19], "Ti": [2.62, 2.62, 2.77, 2.82, 2.83]}, "guest_Voronoi_volume_A3": 14.4, "largest_move_of_the_host_A": 0.1, "guest_Bader_charge_e": 1.01, "guest_Hirshfeld_moment_muB": 0.0}, "PBEsol": {"guest_Hirshfeld_moment_muB": 0.0}, "RPBE": {"guest_Hirshfeld_moment_muB": 0.0}}], "at_the_boundary": [{"form": "in place of Si, 1.1 Å from the plane", "such_places_per_nm2": 14.13, "r²SCAN": {"site_without_the_guest": {"neighbours": "4 Si at a mean 2.55 Å and 5 Ti at a mean 2.67 Å", "Voronoi_volume_A3": 14.1}, "guest_to_neighbours_A": {"Si": [2.47, 2.54, 2.58, 2.69, 2.81, 3.07], "Ti": [2.56, 2.65, 2.68, 2.87, 2.99]}, "guest_Voronoi_volume_A3": 14.5, "largest_move_of_the_host_A": 0.18, "guest_Bader_charge_e": 0.97, "guest_Hirshfeld_moment_muB": 0.0, "segregation_energy_eV": -0.08}, "PBEsol": {"guest_Hirshfeld_moment_muB": 0.0}, "RPBE": {"guest_Hirshfeld_moment_muB": 0.0}}, {"form": "in place of Si, 2.0 Å from the plane", "such_places_per_nm2": 14.13, "r²SCAN": {"site_without_the_guest": {"neighbours": "5 Si at a mean 2.63 Å and 5 Ti at a mean 2.69 Å", "Voronoi_volume_A3": 14.1}, "guest_to_neighbours_A": {"Si": [2.57, 2.57, 2.66, 2.68, 2.71, 3.1, 3.1, 3.11], "Ti": [2.66, 2.73, 2.73, 2.81, 2.88]}, "guest_Voronoi_volume_A3": 14.5, "largest_move_of_the_host_A": 0.12, "guest_Bader_charge_e": 0.99, "guest_Hirshfeld_moment_muB": 0.0, "segregation_energy_eV": 0.05}}], "lowest_form": {"segregation_energy_eV": {"r²SCAN": -0.08, "PBEsol": -0.12, "RPBE": -0.12}, "agreement": "The methods agree on the sign. In r²SCAN, PBEsol and RPBE the boundary binds the guest. They span 0.04 eV, or 33% of the largest."}, "cohesion": {"method": "The cell is parted at the weakest cut that was found for the clean boundary (others may be as weak) by 13 Å of vacuum, with a dipole correction, and relaxed. The change in the work of separation is the guest's energy on the faces less that in its lowest form at the boundary (Rice and Wang's measure), so a positive one strengthens it and a negative one embrittles it. This is ideal brittle parting, with no plasticity, and it matters only as far as the guest gathers there. r²SCAN relaxed 5 of the potential's forms on the faces.", "lab_check": "Too few measurements could be compared to pass or fail our changes to cohesion in conducting compounds. r²SCAN had the right sign for 0 of 2 guests that mechanical tests find to strengthen NiAl's boundaries, or for 2 of 2 with the guest left where the cut finds it. No other compound was checked.", "doubts": ["Some of these results are doubtful; see the notes after them."], "with_the_guest_in_its_lowest_form_on_or_just_under_either_face": {"form": "in place of Si, 0.3 Å beyond the outermost plane of a face", "r²SCAN": {"site_without_the_guest": {"neighbours": "3 Si at a mean 2.34 Å and 3 Ti at a mean 2.75 Å"}, "guest_off_that_site_A": 0.65, "guest_to_neighbours_A": {"Si": [2.46, 2.46, 2.61, 2.92], "Ti": [2.62, 2.75]}, "largest_move_of_the_host_A": 0.58, "guest_Bader_charge_e": 0.96, "guest_Hirshfeld_moment_muB": 0.75, "change_in_work_function_eV": -0.38, "segregation_energy_eV": -0.98}, "PBEsol": {"guest_Hirshfeld_moment_muB": 0.0}, "RPBE": {"guest_Hirshfeld_moment_muB": 0.28}, "change_in_work_of_separation_eV_per_guest": {"r²SCAN": -0.9, "PBEsol": -0.91, "RPBE": -0.77}, "at_this_coverage": {"r²SCAN": {"J_m2": -0.13, "percent_of_the_clean_work": -3.4}}, "agreement": "The methods agree on the sign. In r²SCAN, PBEsol and RPBE it lowers the work of separation of the boundary. They span 0.14 eV, or 15% of the largest."}, "with_the_guest_left_where_that_cut_finds_it": "the same form", "notes_on_the_results": {"doubts": ["Relaxed again without the guest, the host of the lowest form on the faces ends in another form, 0.21 eV below the clean parted cell in r²SCAN. The guest's energies there count from that host. If it takes that form only once the guest has gone, they're too high by as much."]}}, "structure": {"about": "The lowest form at the boundary, relaxed in r²SCAN, in Å, from the guest outwards. The boundary is normal to z.", "cell": [[9.558, 5.923, 0.0], [-9.558, 5.923, 0.0], [0.0, 0.0, 23.911]], "atoms": "Ti 0.00 0.00 0.00; Si -0.10 0.09 2.46; Si 1.09 2.18 -0.70; Ti -1.36 1.24 -1.79; Si 2.31 -0.96 -0.64; Ti -0.10 -1.90 -1.83; Ti 1.08 -2.01 1.41; Si -2.46 -0.83 -0.69; Si 1.02 0.26 -2.60; Ti 2.32 1.04 1.34; Ti -2.46 1.03 1.35; Si -1.24 -2.81 0.19; Si -1.23 2.97 0.17; Ti 3.45 1.16 -1.69; Si -1.30 -2.85 2.50; Si -1.34 -0.78 -3.75; Si 1.11 -3.86 -0.66; Si 1.08 2.08 3.35; Si -1.31 3.05 2.49; Si 2.30 -0.87 3.36; Si -2.48 -0.87 3.34; Si -3.68 2.11 -0.68; Si -0.10 2.23 -3.72; Ti 1.05 4.00 1.34; Ti -3.71 -1.93 1.33; Si 2.30 -2.73 -2.66; Ti -0.11 4.18 -1.72; Si 3.50 -2.92 0.20; Si -3.69 0.24 -2.67; Si -2.53 -2.71 -2.65; Si 3.45 3.07 0.17; Si 4.69 0.10 0.19; Ti -1.30 1.17 4.37; Si 2.25 3.21 -2.65; Ti -0.08 -1.80 4.39; Si -4.85 0.11 0.18; Si -2.51 3.26 -2.67; Ti 1.08 -1.68 -4.64; Si 3.47 -0.77 -3.70; Si 3.48 -2.88 2.51; Ti -1.32 -4.73 -1.69; Si 1.10 -3.85 3.37; Si 3.47 3.05 2.49; Ti 4.66 -1.78 -1.68; Ti 2.26 1.27 -4.62; Si -0.11 -3.77 -3.74; Si 4.70 0.09 2.50; Si -3.69 2.09 3.34; Ti -2.50 1.29 -4.66; Si 1.11 0.24 5.33; Ti -4.87 -1.78 -1.69; Si -4.86 0.09 2.49; Si -0.11 0.36 -5.61; Ti 3.48 1.17 4.37; Si -0.10 -5.82 0.19; Ti -0.09 4.13 4.37; Ti -3.71 -1.70 -4.67; Si 5.86 2.10 -0.66; Ti 5.84 -1.94 1.34; Si 4.66 2.19 -3.69; Si -0.09 -5.82 2.49; Si -1.32 -2.61 -5.62; Ti 1.09 4.25 -4.66; Si 2.29 -2.73 5.33; Ti -6.08 1.16 -1.71; Si 5.87 0.25 -2.64; Si -3.67 0.23 5.32; Si -2.50 -2.72 5.32; Si -4.88 2.20 -3.70; Si -1.30 -0.77 6.36; Ti -1.31 -4.76 4.37; Si 2.28 3.19 5.32; Si -1.31 3.33 -5.62; Ti 4.70 -1.79 4.37; Si -2.49 3.20 5.32; Si -0.09 2.19 6.36; Ti -4.87 -1.79 4.36; Si 2.27 -0.66 -6.64; Si 5.87 2.09 3.33; Si 3.47 -2.61 -5.60; Si 1.10 2.30 -6.65; Si -2.51 -0.66 -6.65; Si -6.08 -0.78 -3.70; Si 7.08 -0.88 -0.66; Si 3.48 -0.77 6.37; Si 4.66 0.36 -5.60; Ti 7.11 1.05 1.33; Si -7.27 -0.85 -0.67; Si 3.46 3.31 -5.60; Si -0.09 -3.74 6.37; Ti -7.23 1.02 1.35; Si -4.88 0.35 -5.60; Ti -6.08 1.16 4.38; Ti 1.10 -1.70 7.32; Si 1.09 -3.62 -6.65; Ti 5.86 -1.67 -4.66; Ti -0.09 -1.59 -7.60; Ti 2.29 1.27 7.32; Ti -2.49 1.27 7.31; Ti -1.32 1.37 -7.60; Si 7.08 -0.86 3.32; Si -0.11 -5.58 -5.63; Si 5.88 0.24 5.32; Si -3.69 2.31 -6.66; Si -7.26 -0.87 3.34; Si 4.68 2.19 6.37; Si -0.10 0.35 8.27; Si -4.87 2.19 6.36; Ti -3.68 -1.70 7.32; Si -3.69 -3.63 -6.66; Ti 3.46 1.37 -7.60; Ti 1.10 4.23 7.32; Ti 7.05 1.28 -4.66; Si 1.08 0.44 -8.63; Ti -7.28 1.27 -4.66; Ti -0.09 4.33 -7.61; Si -1.30 -2.61 8.27; Si -6.08 -0.78 6.36; Si -8.45 0.25 -2.66; Ti -1.32 -4.55 -7.61; Si -1.30 3.31 8.27; Ti 4.68 -1.59 -7.60; Si 8.25 -0.75 -3.72; Ti -4.87 -1.59 -7.60; Si 2.29 -2.52 -8.63; Si -2.49 -2.52 -8.63; Si 3.48 -2.61 8.27; Si -3.70 0.45 -8.63; Si 4.68 0.35 8.27; Ti 5.88 -1.69 7.32; Si 2.29 3.41 -8.63; Si 3.48 3.31 8.27; Si -1.31 -0.52 -9.47; Si -4.87 0.35 8.27; Si 2.28 -0.66 9.31; Si -2.49 3.41 -8.63; Si 1.10 2.30 9.31; Si -2.50 -0.66 9.31; Si 7.05 -0.65 -6.66; Si -0.09 2.45 -9.47; Ti -6.09 1.37 -7.60; Si -7.28 -0.66 -6.66; Si -0.10 -5.58 8.27; Si -8.45 0.23 5.33; Si 1.10 -3.62 9.31; Si -0.09 -3.48 -9.47; Si 3.46 -0.52 -9.47; Ti 7.07 1.27 7.31; Si -3.68 2.30 9.31; Ti -0.09 -1.59 10.26; Ti -7.27 1.27 7.32; Ti -1.31 1.37 10.26; Si 5.86 0.44 -8.63; Si 8.26 -0.77 6.36; Si -3.68 -3.62 9.31; Ti 1.05 -1.45 -10.63; Si 4.69 2.45 -9.47; Ti 3.47 1.37 10.26; Si -4.87 2.45 -9.47; Ti 2.32 1.51 -10.63; Ti -2.46 1.51 -10.63; Ti -0.09 4.33 10.26; Si -6.09 -0.52 -9.47; Ti -1.31 -4.56 10.26; Si 1.08 0.44 11.29; Ti -3.73 -1.45 -10.63; Ti 4.69 -1.59 10.26; Ti -4.87 -1.59 10.26; Ti 1.05 4.47 -10.63; Si 7.06 -0.66 9.31; Ti 2.32 -4.42 -10.63; Si 2.29 -2.52 11.29; Si -2.49 -2.52 11.29; Si -7.28 -0.66 9.31; Si -1.31 -0.52 -11.78; Si -3.70 0.45 11.29; Ti -6.09 1.37 10.26; Si 2.29 3.41 11.29; Si -0.09 2.45 -11.78; Si -2.49 3.41 11.29; Si -8.48 0.44 -8.63; Ti 5.83 -1.45 -10.63; Si -0.09 -3.48 -11.78; Si 3.46 -0.52 -11.78; Si 8.24 -0.52 -9.47; Si 5.86 0.44 11.29; Ti 7.10 1.51 -10.63; Si 4.69 2.45 -11.78; Si -4.87 2.45 -11.78; Si -6.09 -0.52 -11.78; Si -8.48 0.44 11.29; Si 8.24 -0.52 -11.78"}, "run_times": ["relaxations with the learned potential PET-MAD, which propose the guest's sites, 3 runs (96 to 192 atoms): 171 to 296 s each on 16 vCPUs (AMD EPYC).", "r²SCAN relaxation, 17 runs (96 to 192 atoms): 70 to 1,856 s each on 8 vCPUs (AMD EPYC).", "r²SCAN single point, with a search for lower electronic states, in the DFT code, 2 runs (96 atoms): 284 to 387 s each on 8 vCPUs (AMD EPYC).", "PBEsol stresses of the perfect crystal, for its lattice, in the DFT code (6 atoms): 76 s on 16 vCPUs (AMD EPYC).", "PBEsol single point, with a search for lower electronic states, in the DFT code, 2 runs (96 atoms): 183 to 220 s each on 8 vCPUs (AMD EPYC).", "RPBE stresses of the perfect crystal, for its lattice, in the DFT code (6 atoms): 59 s on 16 vCPUs (AMD EPYC).", "RPBE single point, with a search for lower electronic states, in the DFT code, 2 runs (96 atoms): 164 to 217 s each on 8 vCPUs (AMD EPYC, Intel Xeon).", "r²SCAN single point, with a search for lower electronic states, in the DFT code (192 atoms): 32 s on one H100.", "r²SCAN single point, with a search for lower electronic states, in the DFT code, 3 runs (192 atoms): 34 to 49 s each on one H200.", "PBEsol single point, with a search for lower electronic states, in the DFT code, 2 runs (192 atoms): 21 to 24 s each on one H200.", "PBEsol single point, with a search for lower electronic states, in the DFT code (192 atoms): 21 s on one H100.", "RPBE single point, with a search for lower electronic states, in the DFT code, 3 runs (192 atoms): 22 to 26 s each on one H200.", "r²SCAN single point, with a search for lower electronic states, in the DFT code (192 atoms): 2,458 s on 16 vCPUs (AMD EPYC 9755).", "r²SCAN single point, with a search for lower electronic states, in the DFT code, in which at least one calculation stopped for want of memory (192 atoms): 909 s on 16 vCPUs (AMD EPYC).", "r²SCAN single point, with a search for lower electronic states, in the DFT code, 2 runs (192 atoms): 1,020 to 1,105 s each on 32 vCPUs (AMD EPYC, Intel Xeon).", "r²SCAN relaxation (192 atoms): 1,780 s on 16 vCPUs (Intel Xeon).", "PBEsol single point, with a search for lower electronic states, in the DFT code (192 atoms): 742 s on 32 vCPUs (Intel Xeon).", "PBEsol single point, with a search for lower electronic states, in the DFT code (192 atoms): 1,556 s on 16 vCPUs (Intel Xeon).", "RPBE single point, with a search for lower electronic states, in the DFT code (192 atoms): 820 s on 32 vCPUs (Intel Xeon).", "RPBE single point, with a search for lower electronic states, in the DFT code (192 atoms): 1,495 s on 16 vCPUs (Intel Xeon)."]}